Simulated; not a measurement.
{"formula": "Mg2OS", "space_group": "Pmmn", "property": "refractive index and optical absorption", "method": {"name": "r²SCAN by independent particles, moved to HSE06's gap, without excitons, local fields, phonons or spin–orbit coupling", "program": "dft", "known_error": "In our tests on 54 crystals with direct gaps over 1.2 eV, it missed the refractive index measured below the gap by 3% on average, while Abbe numbers were about a quarter too high, and absorption near the edge was often only half the measured."}, "notes": ["The remaining notes are on the crystal's structure and ground state.", "The gap in r²SCAN is typically 20 to 30% too narrow, by our tests."], "structure": {"origin_choice": 2, "cell": {"a": 3.526, "b": 3.994, "c": 7.872}, "sites": [["Mg", "2a", 0.25, 0.25, 0.1596], ["Mg", "2b", 0.25, 0.75, 0.4419], ["O", "2a", 0.25, 0.25, 0.4185], ["S", "2a", 0.25, 0.25, 0.8363]], "relaxed_in": "r²SCAN", "starting_structure": "a calculated one from the Alexandria database"}, "values": {"refractive_index_at_long_wavelengths": 2.04, "electronic_permittivity": 4.17, "refractive_index_at_589_nm": 2.09, "refractive_index_at_589_nm_by_polarisation": {"along a": 2.12, "along b": 2.11, "along c": 2.06}, "birefringence_at_long_wavelengths": 0.046, "birefringence_at_589_nm": 0.052, "abbe_number": 29, "onset_of_direct_absorption_at_1_per_μm_eV": 4.73, "onset_above_band_gap_eV": 0.38, "onset_of_direct_absorption_at_10_per_μm_eV": 5.84, "direct_absorption_at_589_nm_per_μm": 0, "efficiency_of_an_ideal_solar_cell_0.5_μm_thick_by_direct_absorption_percent": 0.0}, "ground_state": {"method": "r²SCAN", "program": "dft", "energy_above_hull_meV_per_atom": 68, "magnetic_order": "none"}, "notes_on_the_results": {"notes": ["Every transition is moved up by 0.43 eV, which makes the least direct gap 4.37 eV, as in HSE06. That is also its band gap, to within 0.02 eV.", "The transition across r²SCAN's least direct gap, at Γ, is forbidden or nearly so: its Kane energy 2|p|²/m is under 0.01 eV. The first transition at that point whose mean Kane energy is 1 eV or more lies 0.16 eV higher.", "Direct absorption that is under 1 per μm, but can still matter in a thick piece, begins at the least direct gap of 4.37 eV.", "Some polarisation reaches 1 per μm at 4.56 eV, and at 5.30 eV all of them do, a spread of 0.74 eV. By axis, it is first reached at 4.56 eV along a, 5.30 eV along b and 4.98 eV along c.", "Up to 11 eV, the mean ε₂, smoothed, has peaks of 9.8 at 6.9 eV and 10 at 7.9 eV.", "The onsets share the error of HSE06's gap. In our tests on crystals other than halides to which it gave 4 to 6 eV, HSE06 missed 14 measured band gaps by 0.4 eV on average, nearly always too narrow, and 28 edges of absorption by as much, either way."]}, "run_times": {"this_property": ["HSE06 single point (8 atoms, 64 k-points): 8 s on 16 vCPUs (AMD EPYC).", "r²SCAN single point with independent-particle optics, 2 runs (8 atoms, 144 k-points): 7 s (1 k-point for the optics, 15 empty bands) and 87 s (25 empty bands) on 4 vCPUs (AMD EPYC).", "Together these used 8.4 vCPU-minutes."]}}